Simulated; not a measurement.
{"formula": "Ga2AsP", "space_group": "R3m", "property": "band gap under pressure", "method": {"name": "r²SCAN, from cells of slightly less and more volume with the shape and atoms relaxed, at 0 K", "program": "dft", "known_error": "In our tests of r²SCAN on nine mostly stiff crystals without moments, the gap's dE/d ln V was on average 1.0 eV from the measured one and its dE/dP 7 meV per GPa, though a soft crystal's error per GPa can be many times that."}, "notes": ["The remaining notes are on the crystal's structure and ground state.", "The gap in r²SCAN is typically 20 to 30% too narrow, by our tests."], "caution": "Some of these results are doubtful; see the notes after them.", "values": {"gap_slope_with_pressure_meV_per_GPa": null, "gap_slope_with_log_volume_eV": null, "least_direct_gap_slope_with_log_volume_eV": null, "hydrostatic_bulk_modulus_GPa": 79.6}, "structure": {"cell": {"a": 3.93, "c": 19.261}, "sites": [["Ga", "3a", 0, 0, 0], ["Ga", "3a", 0, 0, 0.4952], ["As", "3a", 0, 0, 0.6224], ["P", "3a", 0, 0, 0.1226]], "relaxed_in": "r²SCAN", "starting_structure": "a calculated one from the Materials Project"}, "ground_state": {"method": "r²SCAN", "program": "dft", "energy_above_hull_meV_per_atom": 10, "band_gap_eV": 1.46, "magnetic_order": "none"}, "notes_on_the_results": {"notes": ["With 2% less and more volume (steps of 0.02 in ln V), and the shape and atoms relaxed, the pressure changes by +1.66 and −1.52 GPa, which is a bulk modulus of 79.6 GPa. Each 1% of volume changes a by 0.34% and c by 0.33%.", "The r²SCAN gap changes by +108 meV when squeezed and by −129 meV when stretched. Those make no single slope. The squeezed side alone gives a dE/d ln V of −5.39 eV and the stretched side −6.47, and neither counts as a result.", "The least direct gap changes by +108 meV when squeezed and by −129 meV when stretched. Those make no single slope. The squeezed side alone gives a dE/d ln V of −5.39 eV and the stretched side −6.47, and neither counts as a result.", "The remaining notes are on the crystal's structure and ground state.", "Another structure of this formula, one from Alexandria in space group I-42d, lies 6 meV per atom below the crystal."]}, "run_times": {"this_property": ["r²SCAN relaxation in a fixed cell, 5 runs (4 atoms, 500 k-points): from 8 s (2 steps) to 13 s (4 steps) on 4 vCPUs (AMD EPYC), summing to 53 s.", "r²SCAN single point with band energies, 3 runs (4 atoms, 108 k-points): from 5 s (bands at 35 k-points) to 5 s (bands at 46 k-points) on 4 vCPUs (AMD EPYC), summing to 15 s.", "Together these used 4.5 vCPU-minutes."]}}